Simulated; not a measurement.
{"formula": "RbTl2In3Cl6", "space_group": "C2/m", "property": "effective masses", "method": {"name": "r²SCAN+rVV10 without spin–orbit coupling or phonons, as the bare bands' conductivity masses, averaged over each edge's carriers at 300 K", "program": "The DFT code and BoltzTraP2 26.3.1", "known_error": "In our tests against HSE06 with spin–orbit coupling, r²SCAN's mean masses were 8% off for the electrons of 12 semiconductors and 13% off for the holes of nine, which were mostly too light."}, "notes": ["A carrier's mass is the harmonic mean over directions.", "The distance to the next band is the least at one k-point, among the states within 0.1 eV of the edge.", "Spin–orbit coupling on its heavy atoms can change the masses markedly.", "Coordinates of k are in the reciprocal axes of the conventional cell.", "The remaining notes are on the crystal's structure and ground state.", "Without spin–orbit coupling, the gap in r²SCAN+rVV10 of a halide of Tl or Pb is typically about 10% too narrow.", "With spin–orbit coupling a gap in r²SCAN+rVV10 is usually too narrow, so it needn't be nearer the real one than the gap without."], "values": {"electron_mass_mₑ": 0.46, "electron_masses_by_direction_mₑ": {"at 11° from [10−1]": 0.43, "at 11° from [101]": 0.47, "along b": 0.49}, "electron_density_of_states_mass_mₑ": 0.82, "effective_density_of_conduction_states_at_300_K_per_cm3": 1.8e+19, "conduction_bottom_at": "zone-boundary point k = (0, 1, 0)", "distance_to_the_next_conduction_band_eV": 0.69, "hole_mass_mₑ": 0.85, "hole_masses_by_direction_mₑ": {"at 13° from [101]": 0.69, "at 13° from [10−1]": 0.8, "along b": 1.2}, "hole_density_of_states_mass_mₑ": 1.8, "effective_density_of_valence_states_at_300_K_per_cm3": 6e+19, "valence_top_at": "zone-boundary point k = (0, 1, 0)", "distance_to_the_next_valence_band_eV": 0.24}, "structure": {"cell": {"a": 7.823, "b": 13.512, "c": 7.797, "beta": 109.44}, "sites": [["Rb", "2a", 0, 0, 0], ["Tl", "4g", 0, 0.3326, 0], ["In", "2d", 0, 0.5, 0.5], ["In", "4h", 0, 0.1658, 0.5], ["Cl", "4i", 0.2578, 0, 0.7542], ["Cl", "8j", 0.2448, 0.3313, 0.7433]], "relaxed_in": "r²SCAN+rVV10", "starting_structure": "a calculated one from the Alexandria database"}, "ground_state": {"method": "r²SCAN+rVV10", "program": "dft", "energy_above_hull_meV_per_atom": 94, "magnetic_order": "none"}, "run_times": {"this_property": ["r²SCAN+rVV10 single point with band energies, 5 runs (12 atoms, 3×3×3 k-mesh): from 8 s (bands at 46 k-points) to 30 s (bands at 320 k-points) on 16 vCPUs (Intel Xeon), summing to 81 s.", "r²SCAN+rVV10 single point with band energies (12 atoms, 3×3×3 k-mesh, bands at 10 k-points): 11 s on 4 vCPUs (Intel Xeon).", "BoltzTraP2, band interpolation and Boltzmann transport (12 atoms, 5 bands, 547 irreducible k-points): 17 s on 4 vCPUs (Intel Xeon).", "Together these used 23 vCPU-minutes."]}}